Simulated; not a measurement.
{"material": "A free film of tetragonal (P4₂/nmc) Hf0.5Zr0.5O2 with (110) faces, 6 layers of cations thick, in a 2×1 cell, at its crystal's own lattice, bare", "series": ["A free film of tetragonal (P4₂/nmc) Hf0.5Zr0.5O2 with (110) faces, 6 layers of cations thick, at its crystal's own lattice, bare. What changes is the cell, in which a larger one allows more reconstructions.", "A free film of a compound in the phase tetragonal (P4₂/nmc) with (110) faces, 6 layers of cations thick, in a 2×1 cell, at its crystal's own lattice, bare. What changes is the compound."], "method": "Plane-wave PAW DFT in VASP 6.6.1, with static nuclei and a 600 eV cutoff, on a neutral periodic film of Hf12Zr12O48 with 14 Å of vacuum and a dipole correction. It was cut from the crystal's r²SCAN+rVV10 structure (indexed on a cell of 3.580, 3.580 and 5.181 Å at 90.0°, 90.0° and 90.0°), with a face of 10.125 × 5.181 Å at 90.0°. Hf and Zr fill alternate planes, which cross the film. Energies are on a 1×2 k-mesh that is shifted off Γ. Levels are on a 1×2 one with Γ, which can miss a band's edge, and so are HSE06's energies, as differences from r²SCAN+rVV10's. One-shot HSE06 is HSE06's energy and levels on r²SCAN+rVV10's orbitals, without self-consistency. There is no vibrational energy, substrate or electrode. The learned potential PET-MAD, with an electrostatic term of ours, relaxed 566 arrangements of a face on 2 cuts of the crystal, with the inside held, and then 106 whole films. It also relaxed 2 starts made from the forms that like films take at another thickness or strain, in a smaller cell or in a like compound, or from its own with Hf and Zr exchanged. With steps from PET-MAD, r²SCAN+rVV10 relaxed 8 structures, and this is the lowest that keeps the phase. The others ended -1.27, -1.47, -1.82, -1.82, -2.55, -4.21 and -4.41 eV from it. One that only DFT keeps may have little or no barrier against leaving its phase. No larger cell was searched, and no other phase unless this film or a like one fell into it. It was held to the symmetry that it was cut with. The other functionals' values are single points on that structure and on its crystal's. By our own marks, a film keeps its phase if at most a twentieth of its middle layers' bonds break, as few are new, and as vectors they lie within 0.3 Å of the crystal's on average, and keep 40% of the differences between their lengths. A bond that moves by over 1.2 Å counts as broken.", "known_errors": ["r²SCAN+rVV10's bare surface energies, as means over Wulff shapes, against 17 measured on oxides, nearly all by calorimetry on powders: 28% off on average (our mark is 25%), and 7 are too large in size; the changes between them are 79% off (mark 50%), and 37 of 49 go the right way. This missed our marks. The measurements disagree too: monoclinic ZrO2 has 3.45 J/m² by its heat of solution (Radha et al., 2009), and 1.93 by that of adsorbing water (Drazin and Castro, 2015).", "r²SCAN+rVV10's shifts of the outer atoms, against 18 from diffraction on TiO2, Al2O3, MgO and ZnO: 64% off on average (our mark is 40%), and 12 are too large in size; 16 of 18 have the right sign. This missed our marks.", "The crystals' ionisation energies in HSE06, one-shot or self-consistent, against 9 from photoemission on oxides and GaN: 7% off on average (our mark is 10%), and 3 are too large in size; the changes between them are 71% off (mark 50%), and 24 of 27 go the right way. This missed our marks.", "A search with twice the effort, from another seed, found a lower form, by over 0.02 J/m², in 0 of 40 bare films that keep their phase. The largest gain was 0.00 J/m², or 0% of their mean surface energy.", "The records give the forms so found, but a film with no such start may have missed as much.", "In PBEsol, Quantum ESPRESSO's energies for each area differ from VASP's by 1.1% on average, in 82 of our bare films.", "On average over the 306 of our bare Hf0.5Zr0.5O2 films that had both, one-shot HSE06 differs from self-consistent HSE06 by 0.2% in the energy for each area, +0.05 eV (+0.6%) in the ionisation energy and +0.13 eV (+2.4%) in the gap."], "thickness_at_the_crystal's_density_nm": 1.52, "r²SCAN+rVV10_phase": "Of the 96 bonds that its middle has as cut, it has broken 0, and it has made 0 new. As vectors they lie 0.14 Å from the crystal's, and have 96% of the differences between their lengths. The coordination there is 6.6. So it keeps its phase, but only while its symmetry is held. Without its symmetry, the lowest film that was found lies 4.41 eV a cell (184 meV per cation) lower in r²SCAN+rVV10, at the same lattice. Of the 96 bonds that that one's middle has as cut, it has broken 12, and it has made 0 new. As vectors they lie 0.67 Å from the crystal's, and have 39% of the differences between their lengths. The coordination there is 6.7. So it has left its phase, as it was cut. Of the compound's crystals that we calculated, each turned and strained to fit, the nearest to its middle is monoclinic (P2₁/c), with the atoms a root-mean-square 0.20 Å off, and the next is non-polar orthorhombic (Pbcn), at 0.33 Å. That is no close fit.", "energies": {"about": "The film's energy over that of its crystal, for the area of its two faces, so it's their mean.", "surface_energy_J_per_m2": {"r²SCAN+rVV10": 2.192, "r²SCAN": 1.919, "PBEsol": 1.863, "LDA": 2.19, "one-shot HSE06": 1.809, "HSE06": 1.808, "spread_as_percent_of_the_main_value": 18}, "the_compound's_usual_phase": "monoclinic (P2₁/c)", "the_film's_energy_over_that_phase's_crystal_meV_per_cation": {"r²SCAN+rVV10": 693.0, "r²SCAN": 637.7, "PBEsol": 614.8, "LDA": 682.3, "one-shot HSE06": 619.6, "HSE06": 618.0}, "its_own_crystal's_part_of_that_meV_per_cation": {"r²SCAN+rVV10": 94.9, "r²SCAN": 114.1, "PBEsol": 106.6, "LDA": 84.7, "one-shot HSE06": 125.9, "HSE06": 124.8}}, "r²SCAN+rVV10_stress": {"about": "The film's stress beyond its crystal's, as the mean of its two faces. It's positive where a face would shrink, and x is along the cell's first axis.", "surface_stress_N_per_m": {"xx": 4.17, "yy": 6.29, "xy": 0.02}}, "levels_eV": {"the_top's_vacuum_over_the_bottom's": {"r²SCAN+rVV10": 0.0, "r²SCAN": 0.0, "PBEsol": 0.0, "LDA": 0.0, "HSE06": 0.0}, "about_the_edges": "Against the vacuum beside each face. The film's own edges are its last filled and first empty levels, wherever in the film they lie. The crystal's edges are those of the bulk, placed by the mean potential at the middle layers' cations, so they leave out surface states and confinement.", "the_film's_own_edges": {"r²SCAN+rVV10": {"top": {"ionisation_energy": 7.44, "electron_affinity": 3.65}, "bottom": {"ionisation_energy": 7.44, "electron_affinity": 3.65}, "gap": 3.78}, "one-shot HSE06": {"top": {"ionisation_energy": 8.21, "electron_affinity": 3.18}, "bottom": {"ionisation_energy": 8.21, "electron_affinity": 3.18}, "gap": 5.02}, "HSE06": {"top": {"ionisation_energy": 8.16, "electron_affinity": 3.26}, "bottom": {"ionisation_energy": 8.16, "electron_affinity": 3.26}, "gap": 4.9}}, "the_crystal's_edges": {"r²SCAN+rVV10": {"top": {"ionisation_energy": 8.17, "electron_affinity": 3.36}, "bottom": {"ionisation_energy": 8.17, "electron_affinity": 3.36}, "gap": 4.81}, "one-shot HSE06": {"top": {"ionisation_energy": 8.88, "electron_affinity": 2.85}, "bottom": {"ionisation_energy": 8.88, "electron_affinity": 2.85}, "gap": 6.03}, "HSE06": {"top": {"ionisation_energy": 8.89, "electron_affinity": 2.95}, "bottom": {"ionisation_energy": 8.89, "electron_affinity": 2.95}, "gap": 5.93}}}, "r²SCAN+rVV10_structure": {"about": "Coordinations are Hoppe's effective ones, with their weighted bond lengths. An anion's charge is Bader's, with its hydrogens'. A face's anions are those down to 1.2 Å under its outer layer of cations.", "space_group_within_0.05_A": "P222_1", "its_cut_leaves_two_like_faces": true, "the_crystal": {"coordination": 6.7, "bond_A": 2.15, "bader_charge_e": 2.68, "anions": ["16 O on 4 cations at 2.22 Å, -1.34 e"]}, "layers_of_cations_from_the_top": {"coordination": [4.9, 6.2, 6.6, 6.6, 6.2, 4.9], "bond_A": [2.078, 2.146, 2.149, 2.149, 2.146, 2.078], "bader_charge_e": [2.6, 2.67, 2.67, 2.67, 2.67, 2.6]}, "spacings_between_them_A": [2.593, 2.559, 2.548, 2.559, 2.593], "their_changes_from_the_crystal's_percent": [2.4, 1.1, 0.7, 1.1, 2.4], "each_face's_anions_and_any_foreign_ones_inside": {"top": ["4 O on 2 cations at 2.04 Å, -1.27 e", "4 O on 4 cations at 2.25 Å, -1.34 e"], "bottom": ["4 O on 2 cations at 2.04 Å, -1.27 e", "4 O on 4 cations at 2.25 Å, -1.34 e"]}, "cell_A": [[10.125, 0.0, 0.0], [0.0, 5.181, 0.0], [0.0, 0.0, 28.7]], "fractional_positions": {"O": "0.3741 0.7434 0.7566; 0.1259 0.2566 0.7566; 0.8741 0.7434 0.7566; 0.6259 0.2566 0.7566; 0.1249 0.7683 0.6905; 0.3751 0.2317 0.6905; 0.6249 0.7683 0.6905; 0.8751 0.2317 0.6905; 0.1316 0.2771 0.6681; 0.3684 0.7229 0.6681; 0.6316 0.2771 0.6681; 0.8684 0.7229 0.6681; 0.3719 0.2912 0.5947; 0.1281 0.7088 0.5947; 0.8719 0.2912 0.5947; 0.6281 0.7088 0.5947; 0.3704 0.7992 0.5830; 0.1296 0.2008 0.5830; 0.8704 0.7992 0.5830; 0.6296 0.2008 0.5830; 0.1250 0.3130 0.5000; 0.1250 0.7938 0.5000; 0.3750 0.2062 0.5000; 0.3750 0.6870 0.5000; 0.6250 0.3130 0.5000; 0.6250 0.7938 0.5000; 0.8750 0.2062 0.5000; 0.8750 0.6870 0.5000; 0.3796 0.7992 0.4170; 0.1204 0.2008 0.4170; 0.8796 0.7992 0.4170; 0.6204 0.2008 0.4170; 0.3781 0.2912 0.4053; 0.1219 0.7088 0.4053; 0.8781 0.2912 0.4053; 0.6219 0.7088 0.4053; 0.1184 0.2771 0.3319; 0.3816 0.7229 0.3319; 0.6184 0.2771 0.3319; 0.8816 0.7229 0.3319; 0.1251 0.7683 0.3095; 0.3749 0.2317 0.3095; 0.6251 0.7683 0.3095; 0.8749 0.2317 0.3095; 0.6241 0.2566 0.2434; 0.3759 0.7434 0.2434; 0.1241 0.2566 0.2434; 0.8759 0.7434 0.2434", "Zr": "0.0000 0.0000 0.7268; 0.5000 0.0000 0.7268; 0.2500 0.0000 0.6331; 0.7500 0.0000 0.6331; 0.0000 0.0000 0.5426; 0.5000 0.0000 0.5426; 0.2500 0.0000 0.4574; 0.7500 0.0000 0.4574; 0.0000 0.0000 0.3669; 0.5000 0.0000 0.3669; 0.2500 0.0000 0.2732; 0.7500 0.0000 0.2732", "Hf": "0.2500 0.5000 0.7210; 0.7500 0.5000 0.7210; 0.0000 0.5000 0.6340; 0.5000 0.5000 0.6340; 0.2500 0.5000 0.5462; 0.7500 0.5000 0.5462; 0.0000 0.5000 0.4538; 0.5000 0.5000 0.4538; 0.2500 0.5000 0.3660; 0.7500 0.5000 0.3660; 0.0000 0.5000 0.2790; 0.5000 0.5000 0.2790"}}, "run_times": ["a crystal's r²SCAN+rVV10 relaxation in VASP, with steps from PET-MAD, 5 runs (12 to 24 atoms): 246 to 776 s each on 16 vCPUs (AMD EPYC, Intel Xeon).", "a search of the faces with the learned potential PET-MAD, 5 runs (36 to 72 atoms): 218 to 740 s each on 16 vCPUs (AMD EPYC, Intel Xeon).", "a film's r²SCAN+rVV10 relaxation in VASP, with steps from PET-MAD, 20 runs (36 to 72 atoms): 490 to 2,316 s each on 16 vCPUs (AMD EPYC, Intel Xeon).", "relaxations with the learned potential PET-MAD, 6 runs (36 to 72 atoms): 51 to 171 s each on 8 vCPUs (AMD EPYC, Intel Xeon).", "a film's single points in VASP, in r²SCAN+rVV10, r²SCAN, PBEsol and the LDA, with Bader's charges by critic2 (72 atoms): 1,590 s on 16 vCPUs (AMD EPYC).", "a film's one-shot HSE06 single point in VASP, after one in r²SCAN+rVV10 (72 atoms): 834 s on 16 vCPUs (AMD EPYC).", "a film's HSE06 single point in VASP, after one in r²SCAN+rVV10 (72 atoms): 4,412 s on 32 vCPUs (AMD EPYC).", "a crystal's single points in VASP, in r²SCAN+rVV10, r²SCAN, PBEsol and the LDA, with Bader's charges by critic2 (24 atoms): 381 s on 8 vCPUs (AMD EPYC).", "a crystal's one-shot HSE06 single point in VASP, after one in r²SCAN+rVV10 (24 atoms): 183 s on 16 vCPUs (AMD EPYC).", "a crystal's HSE06 single point in VASP, after one in r²SCAN+rVV10, 3 runs (12 to 24 atoms): 929 to 1,269 s each on 32 vCPUs (AMD EPYC, Intel Xeon).", "a crystal's single points in VASP, in r²SCAN+rVV10, r²SCAN, PBEsol and the LDA, with Bader's charges by critic2, 2 runs (12 atoms): 192 to 322 s each on 16 vCPUs (AMD EPYC).", "a crystal's one-shot HSE06 single point in VASP, after one in r²SCAN+rVV10, 2 runs (12 atoms): 203 to 210 s each on 8 vCPUs (AMD EPYC)."]}